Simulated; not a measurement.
{"material": "amorphous Al₀.₇Si₀.₃O₀.₆₆N₀.₆₆ on GaN", "family": "amorphous insulators on GaN and silicon carbide", "design": {"channel": "GaN", "host": "Al", "guest": "Si", "share": 0.3, "nitrogen": 0.5}, "what": "one cell of amorphous Al₀.₇Si₀.₃O₀.₆₆N₀.₆₆", "formula": "Al39N37O37Si17", "method": "Quenched from the melt with the learned potential PET-MAD, which also gave the vibrations, and relaxed with its cell in r²SCAN (our DFT code). The gap with vibrations is from one snapshot, so its difference from the gap at rest is noisy. A gap is at Γ. It passes over one filled level for every 20 anions, and up to as many empty ones that are spread over fewer than ten atoms. Our DFT code is version 0.2.0, and VASP is version 6.6.1, in our patched build r10. PET-MAD gives forces in two ways, as the gradient of its energy and by a quicker direct prediction, which needn't agree with it. This cell was quenched with the gradient, and the glasses in the method's own check against measurements with the direct forces. The optical permittivity is from r²SCAN in VASP.", "check_against_measurements": {"summary": "Barriers for holes were compared with 18 photoemission values from three groups, mostly of simple oxides on GaN. A change of insulator within one group's values was 0.63 eV off, against 1.03 eV for predicting no change, but among the metal oxides alone it was hardly better than predicting no change. Barriers for electrons failed the same check (1.6 eV off, no better than no change), and oxynitrides, the interface's own dipole and the other properties are unchecked.", "properties": {"barrier for holes": {"bar": "missed, with an error in a change of 0.63 eV, where 0.5 was allowed and predicting no change gives 1.03", "least_change_taken_as_resolved": "0.65 eV"}}, "failed": {"barrier for electrons": "an error in a change of 1.63 eV, against a bar of 0.50 and 1.60 for predicting no change"}}, "known_limit": "Against 12 measured cases on GaN and SiC, ten of this method's conduction edges were within about 0.8 eV, as often high as low. MgO's was about 3 eV too low, and that of an oxide of Al and Ti 1.5 eV too high. So a change in the barrier for electrons between insulators was no better than predicting none.", "caveats": ["By our own rule, a cell is partly crystallised if its cations' strongest Bragg peak is over half a perfect crystal's. Glassy ones have 0.15 to 0.4 of it, and some lie between.", "The hybrid's gaps of these glasses can miss those of real films by about 2 eV either way. Silica's is 9.9 eV against a measured 8.9 (Afanas'ev and Stesmans, 2000), and MgO's barriers on GaN are 2.3 eV for holes and 0.1 for electrons, against a measured 1.2 and 2.8 (Supardan and colleagues, 2019)."], "quench_ps": 13.8, "partly_crystallised": false, "density_g_cm3": 2.919, "optical_permittivity_zz": 3.345, "gap_ev": {"r2scan": 3.496, "hse06": 4.368, "dielectric_dependent_pbe0": 5.537, "dielectric_dependent_pbe0_with_vibrations": 5.117}, "cations": {"Al": {"anions_around": 4.256, "median_bond_angstrom": 1.862}, "Si": {"anions_around": 4.0, "median_bond_angstrom": 1.703}}, "largest_force_left_ev_angstrom": 0.058, "structure_from_learned_potential": {"lattice_angstrom": [[11.447, 0.0, 0.0], [0.0, 11.447, 0.0], [0.0, 0.0, 11.447]], "sites_fractional": [["Al", 0.61, 0.8144, 0.4176], ["Al", 0.9317, 0.5716, 0.8211], ["Al", 0.8602, 0.1421, 0.8757], ["O", 0.8656, 0.8676, 0.1927], ["O", 0.6644, 0.1475, 0.3606], ["Al", 0.9754, 0.3446, 0.1703], ["Al", 0.9734, 0.8263, 0.7341], ["Al", 0.188, 0.9501, 0.2749], ["N", 0.4222, 0.1125, 0.3251], ["N", 0.5777, 0.1393, 0.9851], ["O", 0.7847, 0.2502, 0.9711], ["Al", 0.566, 0.4573, 0.3823], ["O", 0.4617, 0.6701, 0.9498], ["O", 0.6504, 0.4944, 0.6307], ["O", 0.8525, 0.6239, 0.5442], ["N", 0.8227, 0.459, 0.824], ["N", 0.5482, 0.5211, 0.2213], ["Al", 0.4412, 0.1775, 0.6458], ["Al", 0.5473, 0.4238, 0.0895], ["N", 0.3613, 0.8206, 0.7432], ["Al", 0.0646, 0.5968, 0.3241], ["N", 0.641, 0.3093, 0.1471], ["N", 0.6296, 0.2812, 0.7], ["N", 0.3019, 0.3358, 0.1987], ["O", 0.0869, 0.8755, 0.1967], ["Al", 0.4094, 0.2628, 0.294], ["Si", 0.5732, 0.5937, 0.8799], ["O", 0.4161, 0.9847, 0.0997], ["O", 0.0755, 0.2592, 0.083], ["Si", 0.7216, 0.1627, 0.6909], ["N", 0.1178, 0.7634, 0.6548], ["O", 0.0266, 0.5467, 0.9549], ["O", 0.1373, 0.3292, 0.664], ["Al", 0.8005, 0.1446, 0.3042], ["O", 0.532, 0.111, 0.5448], ["O", 0.035, 0.1763, 0.8202], ["Al", 0.2661, 0.0173, 0.5307], ["N", 0.3147, 0.7099, 0.5086], ["O", 0.392, 0.3283, 0.6981], ["Al", 0.9861, 0.2717, 0.6725], ["Al", 0.3083, 0.5449, 0.4882], ["N", 0.2487, 0.5868, 0.3212], ["Si", 0.8524, 0.3867, 0.4244], ["Al", 0.5287, 0.405, 0.6921], ["N", 0.8082, 0.661, 0.0438], ["N", 0.8761, 0.2915, 0.3008], ["O", 0.4479, 0.3531, 0.9863], ["Al", 0.3, 0.3581, 0.028], ["Al", 0.8297, 0.7233, 0.4307], ["Al", 0.1808, 0.248, 0.5384], ["N", 0.2878, 0.1824, 0.9791], ["Al", 0.5513, 0.6093, 0.6113], ["Si", 0.2962, 0.0428, 0.0477], ["Al", 0.7778, 0.413, 0.9656], ["N", 0.8759, 0.3813, 0.5786], ["Al", 0.1966, 0.8695, 0.7596], ["N", 0.9882, 0.7594, 0.3928], ["O", 0.5403, 0.7597, 0.5667], ["Al", 0.369, 0.6689, 0.8235], ["O", 0.2248, 0.3949, 0.4605], ["O", 0.3893, 0.9313, 0.5343], ["N", 0.1449, 0.9731, 0.4306], ["N", 0.2136, 0.6302, 0.8391], ["Si", 0.4054, 0.948, 0.8305], ["N", 0.5305, 0.9174, 0.8961], ["Al", 0.0638, 0.8464, 0.513], ["N", 0.4833, 0.5594, 0.7591], ["Al", 0.5721, 0.7926, 0.9763], ["Al", 0.832, 0.9812, 0.5217], ["O", 0.7637, 0.0977, 0.1502], ["Al", 0.1333, 0.2334, 0.9299], ["Al", 0.9322, 0.5778, 0.0815], ["N", 0.8975, 0.729, 0.8264], ["N", 0.0948, 0.4369, 0.2416], ["N", 0.8604, 0.4344, 0.1071], ["Si", 0.1059, 0.378, 0.3781], ["O", 0.2871, 0.9557, 0.9174], ["N", 0.2508, 0.516, 0.0655], ["N", 0.4548, 0.093, 0.79], ["O", 0.4896, 0.725, 0.3342], ["Al", 0.0565, 0.0435, 0.6984], ["O", 0.9168, 0.0478, 0.9775], ["N", 0.999, 0.479, 0.4323], ["O", 0.3073, 0.1654, 0.5571], ["N", 0.7235, 0.0653, 0.8036], ["O", 0.8485, 0.2285, 0.739], ["Si", 0.1702, 0.5276, 0.942], ["Al", 0.7553, 0.7596, 0.1546], ["N", 0.9547, 0.9282, 0.6092], ["N", 0.0438, 0.1563, 0.5779], ["Si", 0.2364, 0.4818, 0.2073], ["Al", 0.8378, 0.9736, 0.0753], ["Si", 0.685, 0.196, 0.0663], ["O", 0.2543, 0.5319, 0.6424], ["N", 0.7083, 0.7123, 0.3121], ["O", 0.486, 0.3337, 0.3954], ["Si", 0.9869, 0.7935, 0.2422], ["Si", 0.7894, 0.7394, 0.9222], ["O", 0.6246, 0.4864, 0.9651], ["O", 0.5926, 0.7525, 0.128], ["O", 0.5558, 0.9465, 0.3561], ["O", 0.7442, 0.8677, 0.0047], ["O", 0.319, 0.8659, 0.2856], ["Si", 0.9446, 0.5201, 0.5719], ["N", 0.2148, 0.0653, 0.1692], ["Si", 0.3951, 0.8031, 0.5875], ["Si", 0.5804, 0.6616, 0.2428], ["Al", 0.3336, 0.7275, 0.3513], ["Al", 0.1791, 0.214, 0.2032], ["O", 0.8946, 0.0491, 0.3852], ["N", 0.6579, 0.7087, 0.8642], ["Si", 0.5459, 0.0913, 0.4073], ["N", 0.7272, 0.4467, 0.3788], ["N", 0.1153, 0.2276, 0.3621], ["Al", 0.7572, 0.3953, 0.6945], ["O", 0.0617, 0.9274, 0.8135], ["Al", 0.4428, 0.2035, 0.9281], ["Al", 0.7518, 0.3941, 0.2271], ["Al", 0.0364, 0.0984, 0.431], ["Al", 0.2527, 0.3974, 0.7336], ["N", 0.0259, 0.5448, 0.6917], ["N", 0.2015, 0.3844, 0.8886], ["O", 0.4722, 0.5296, 0.4986], ["O", 0.7603, 0.1031, 0.5715], ["O", 0.7508, 0.8534, 0.482], ["Al", 0.4288, 0.973, 0.2515], ["N", 0.0002, 0.6565, 0.1951], ["Si", 0.1505, 0.6245, 0.6981], ["O", 0.2071, 0.9985, 0.6733], ["Si", 0.5943, 0.0476, 0.8682]]}, "structure_after_r2scan": {"lattice_angstrom": [[11.703, 0.147, -0.187], [0.147, 11.499, -0.045], [-0.187, -0.045, 11.164]], "sites_fractional": [["Al", 0.6126, 0.8164, 0.4227], ["Al", 0.9349, 0.5734, 0.823], ["Al", 0.834, 0.1341, 0.8714], ["O", 0.8609, 0.8646, 0.1921], ["O", 0.6596, 0.1404, 0.3517], ["Al", 0.9789, 0.3406, 0.1712], ["Al", 0.9762, 0.8293, 0.7415], ["Al", 0.1836, 0.9439, 0.2712], ["N", 0.4204, 0.1149, 0.3266], ["N", 0.576, 0.1405, 0.9839], ["O", 0.7768, 0.2491, 0.9664], ["Al", 0.5744, 0.4546, 0.3781], ["O", 0.4679, 0.6715, 0.9506], ["O", 0.6575, 0.5151, 0.6296], ["O", 0.859, 0.6223, 0.546], ["N", 0.8327, 0.4591, 0.8244], ["N", 0.5491, 0.5248, 0.2213], ["Al", 0.4295, 0.1753, 0.6425], ["Al", 0.5512, 0.4257, 0.0887], ["N", 0.3605, 0.8198, 0.7456], ["Al", 0.0624, 0.5956, 0.3284], ["N", 0.6487, 0.3136, 0.1464], ["N", 0.6407, 0.2996, 0.6829], ["N", 0.2961, 0.3335, 0.2041], ["O", 0.0776, 0.8744, 0.1954], ["Al", 0.4027, 0.2652, 0.3052], ["Si", 0.5729, 0.5924, 0.8765], ["O", 0.415, 0.984, 0.1021], ["O", 0.078, 0.2579, 0.082], ["Si", 0.7176, 0.172, 0.6772], ["N", 0.118, 0.7649, 0.6574], ["O", 0.0321, 0.5485, 0.9579], ["O", 0.1353, 0.3311, 0.6602], ["Al", 0.796, 0.1444, 0.3049], ["O", 0.533, 0.1185, 0.5488], ["O", 0.0541, 0.1777, 0.8148], ["Al", 0.2578, 0.0123, 0.5352], ["N", 0.3257, 0.7065, 0.5121], ["O", 0.394, 0.3295, 0.688], ["Al", 0.9878, 0.2668, 0.6784], ["Al", 0.3094, 0.5435, 0.4919], ["N", 0.2483, 0.5854, 0.3271], ["Si", 0.8557, 0.3837, 0.4267], ["Al", 0.5253, 0.4117, 0.6596], ["N", 0.8085, 0.6571, 0.0415], ["N", 0.878, 0.2876, 0.3024], ["O", 0.4468, 0.3527, 0.9935], ["Al", 0.3032, 0.3611, 0.0331], ["Al", 0.831, 0.7259, 0.4362], ["Al", 0.1737, 0.2417, 0.5385], ["N", 0.2905, 0.1833, 0.9832], ["Al", 0.5506, 0.619, 0.6176], ["Si", 0.2963, 0.0428, 0.0479], ["Al", 0.7787, 0.4114, 0.9623], ["N", 0.8818, 0.3822, 0.5832], ["Al", 0.1981, 0.8688, 0.7688], ["N", 0.9845, 0.7613, 0.3976], ["O", 0.5415, 0.7666, 0.5703], ["Al", 0.3692, 0.6666, 0.8251], ["O", 0.2306, 0.3903, 0.4591], ["O", 0.3849, 0.9338, 0.5375], ["N", 0.1403, 0.9696, 0.4294], ["N", 0.217, 0.6336, 0.8449], ["Si", 0.4034, 0.9485, 0.8292], ["N", 0.5308, 0.9196, 0.8912], ["Al", 0.06, 0.8502, 0.5171], ["N", 0.481, 0.5598, 0.7555], ["Al", 0.5771, 0.7941, 0.9708], ["Al", 0.8338, 0.9836, 0.5219], ["O", 0.7647, 0.0973, 0.1463], ["Al", 0.1404, 0.2381, 0.9294], ["Al", 0.9333, 0.5744, 0.0815], ["N", 0.8955, 0.7308, 0.8248], ["N", 0.094, 0.4392, 0.2417], ["N", 0.8649, 0.4318, 0.1058], ["Si", 0.1093, 0.378, 0.3798], ["O", 0.2883, 0.955, 0.9159], ["N", 0.2538, 0.5179, 0.0714], ["N", 0.4454, 0.0948, 0.7898], ["O", 0.4919, 0.7255, 0.3347], ["Al", 0.0581, 0.0454, 0.7067], ["O", 0.9021, 0.0377, 0.9652], ["N", 0.004, 0.4769, 0.4362], ["O", 0.2994, 0.1588, 0.5566], ["N", 0.705, 0.0725, 0.7892], ["O", 0.8533, 0.2127, 0.7371], ["Si", 0.1733, 0.5298, 0.9443], ["Al", 0.7555, 0.7547, 0.1557], ["N", 0.9556, 0.9334, 0.6153], ["N", 0.0441, 0.1539, 0.5771], ["Si", 0.2328, 0.4799, 0.2123], ["Al", 0.8311, 0.969, 0.0713], ["Si", 0.6833, 0.1978, 0.0646], ["O", 0.25, 0.5333, 0.6423], ["N", 0.7086, 0.7118, 0.3164], ["O", 0.4983, 0.3323, 0.3926], ["Si", 0.9833, 0.7935, 0.2439], ["Si", 0.7867, 0.7362, 0.9171], ["O", 0.6261, 0.4835, 0.9615], ["O", 0.597, 0.7537, 0.1267], ["O", 0.5504, 0.9461, 0.3626], ["O", 0.7394, 0.8634, 0.9987], ["O", 0.316, 0.8626, 0.2851], ["Si", 0.9503, 0.5183, 0.5756], ["N", 0.2118, 0.0596, 0.167], ["Si", 0.3969, 0.8059, 0.5903], ["Si", 0.5825, 0.664, 0.2429], ["Al", 0.3378, 0.7236, 0.3508], ["Al", 0.1817, 0.2099, 0.2035], ["O", 0.8945, 0.0472, 0.3815], ["N", 0.6567, 0.7038, 0.8572], ["Si", 0.5458, 0.0929, 0.4072], ["N", 0.732, 0.4448, 0.3783], ["N", 0.1144, 0.2272, 0.3616], ["Al", 0.7574, 0.4105, 0.6892], ["O", 0.067, 0.9254, 0.8233], ["Al", 0.4394, 0.2039, 0.9327], ["Al", 0.7607, 0.3924, 0.2243], ["Al", 0.0334, 0.0976, 0.427], ["Al", 0.2533, 0.3958, 0.7286], ["N", 0.0313, 0.5468, 0.6979], ["N", 0.2059, 0.387, 0.8887], ["O", 0.4731, 0.5147, 0.5138], ["O", 0.7607, 0.1092, 0.5583], ["O", 0.7525, 0.8565, 0.4866], ["Al", 0.4218, 0.9719, 0.2579], ["N", 0.998, 0.6569, 0.1968], ["Si", 0.1502, 0.6268, 0.7019], ["O", 0.2045, 0.9952, 0.6791], ["Si", 0.5855, 0.0507, 0.861]]}, "run_times": ["r²SCAN and HSE06 on the channel's crystal in our DFT code (4 atoms): 11 s on 16 vCPUs (Intel Xeon).", "melt and quench of the insulator on the channel with PET-MAD, 10 runs (314 atoms): 701 to 1,709 s each on 16 vCPUs (AMD EPYC, Intel Xeon).", "r²SCAN relaxation of the stack in our DFT code, 10 runs (404 atoms): 307 to 1,190 s each on 16 vCPUs (AMD EPYC, Intel Xeon).", "melt, quench and vibrations of the glass with PET-MAD, on its energy's gradient, 6 runs (130 atoms): 3,216 to 4,868 s each on 4 vCPUs (AMD EPYC, Intel Xeon).", "r²SCAN relaxation of the glass in our DFT code, 6 runs (130 atoms): 76 to 202 s each on 16 vCPUs (AMD EPYC, Intel Xeon).", "levels of the glass in our DFT code, once with HSE06 and twice with dielectric-dependent PBE0, 6 runs (130 atoms): 137 to 307 s each on 16 vCPUs (AMD EPYC, Intel Xeon)."]}